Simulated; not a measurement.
{"material": "amorphous Ta₆₂Hf₁₇Ge₁₁Si₁₀ oxide", "family": "optical oxide films and glasses", "design": {"base": "Ta", "second": "Hf", "second_percent": 17, "third": "Ge", "third_percent": 11, "fourth": "Si", "fourth_percent": 10}, "nominal_atomic_percent": {"Ge": 3.32, "Hf": 5.14, "O": 69.79, "Si": 3.02, "Ta": 18.73}, "method": "One cell of this glass, which learned potentials quenched from the melt and DFT then relaxed. One cell's values scatter about the glass's. Springs kept the hot anions from pairing. So fast a quench leaves more disorder than a real glass has, and the composition may really crystallise or unmix. VASP then calculated the cells in r²SCAN+rVV10 at one k-point, without spin. A cell counts as relaxed if no force is over 0.15 eV/Å. A learned potential proposes how the ions follow a strain or a field, and directions in which it slides are pinned. That can leave one cell's modulus a fifth too high. The moduli are Voigt's averages, an upper bound. Neighbours are counted within 1.32 times the cation's usual distance to its three nearest anions, and their means are over the cations. The mean bond length averages each kind of bond's median. The formation energy is from the elements' crystals and molecules, whose runs had their own cutoff and k-meshes, with no correction. The electrons' responses are plain r²SCAN's. The spectrum is of independent electrons on a finer mesh, with the empty bands raised by HSE06's shift. Tauc's line is fitted where α is 30,000 to 200,000 per cm, and no gap is given where it ends well below the cells' lowest transitions. The index is at 633 nm, from ε∞ in a finite field, with that spectrum's dispersion.", "check_against_measurements": {"summary": "Against measurements on dense films and bulk glasses of oxides and oxynitrides, this method's mean error, and its root-mean-square error in a change, were: density 1% low and 5% (45 cases); Young's modulus 18% low and 21% (29 cases); index 1% high and 3% (34 cases); dielectric constant κ 3% low and 37% (76 cases); Tauc gap 13% low and 23% (31 cases, and 1 with no value). Over amorphous materials of all sorts, they were 1% high and 2% for 50 bond lengths, and 1% high and 13% for 53 coordination numbers. No formation energy or thermal conductivity was compared.", "properties": {"density": {"bar": "met", "least_change_taken_as_resolved": "12%"}, "Young's modulus": {"bar": "missed, with an error in a change of 21% (23% among films), against a bar of 11% and 64% for predicting no change", "least_change_taken_as_resolved": "26%"}, "refractive index": {"bar": "missed, with an error in a change of 4.1% among films, against a bar of 3.5% and 19% for predicting no change", "least_change_taken_as_resolved": "7%"}, "dielectric constant κ": {"bar": "missed, with an error in a change of 37% (45% among films), against a bar of 15% and 90% for predicting no change", "least_change_taken_as_resolved": "57%"}, "Tauc gap": {"bar": "missed, with an error in a change of 23%, against a bar of 9% and 39% for predicting no change", "least_change_taken_as_resolved": "26%"}, "mean bond length": {"bar": "missed, with an error in a change of 2.7% among films, against a bar of 2% and 22% for predicting no change", "least_change_taken_as_resolved": "4%"}, "mean coordination number": {"bar": "missed, with an error in a change of 13% (15% among films), against a bar of 10% and 69% for predicting no change", "least_change_taken_as_resolved": "17%"}}}, "atoms_in_the_cell": {"Ge": 3, "Hf": 5, "O": 72, "Si": 3, "Ta": 20}, "density_g_per_cm3": 6.843, "youngs_modulus_gpa": 82.426, "mean_coordination": 5.387, "mean_bond_length_angstrom": 1.946, "formation_energy_ev_per_atom": -2.998, "static_dielectric_constant": 13.527, "refractive_index": 1.976, "tauc_gap_ev": 4.968, "bulk_modulus_gpa": 56.495, "shear_modulus_gpa": 32.791, "electronic_dielectric_constant": 3.769, "hse06_gap_between_levels_at_gamma_ev": 4.655, "failures": [], "structure_from_the_learned_potential": {"cubic_cell_side_angstrom": 11.388, "positions_angstrom": {"Ge": [[5.098, 10.983, 10.756], [4.077, 0.158, 7.9], [10.048, 9.839, 1.746]], "Hf": [[3.912, 6.135, 3.486], [7.315, 0.714, 1.405], [3.604, 3.546, 8.343], [1.575, 4.512, 11.321], [6.94, 6.086, 10.024]], "O": [[11.38, 8.794, 9.907], [3.333, 7.973, 0.52], [5.322, 0.934, 7.013], [9.966, 4.534, 7.471], [2.697, 3.188, 0.99], [11.035, 7.186, 7.75], [7.297, 3.881, 3.101], [4.668, 10.481, 9.123], [5.109, 5.82, 1.69], [7.234, 4.411, 8.952], [7.736, 0.021, 6.739], [6.614, 9.038, 4.548], [3.44, 8.023, 4.345], [7.061, 2.502, 5.883], [9.48, 3.347, 9.915], [4.332, 10.439, 5.01], [2.721, 10.897, 6.985], [3.881, 3.266, 6.276], [5.55, 9.439, 0.031], [4.103, 8.386, 7.044], [1.663, 10.262, 4.334], [1.126, 6.665, 11.323], [2.418, 5.933, 1.954], [4.491, 4.091, 3.365], [5.684, 6.279, 4.689], [9.795, 8.128, 1.834], [10.555, 7.959, 4.405], [1.802, 1.923, 5.669], [2.475, 7.471, 8.934], [1.089, 0.031, 9.159], [11.114, 4.227, 0.966], [3.401, 10.174, 2.407], [5.926, 11.03, 2.41], [8.839, 6.595, 9.374], [9.786, 10.836, 8.743], [7.503, 1.828, 8.452], [5.271, 8.083, 2.538], [1.434, 3.206, 7.92], [3.511, 1.771, 3.476], [0.288, 5.264, 9.457], [1.187, 3.455, 3.627], [8.64, 10.658, 1.248], [2.745, 5.196, 4.754], [5.161, 2.819, 9.483], [10.14, 2.37, 2.177], [3.063, 1.507, 8.381], [8.238, 6.914, 6.345], [9.636, 9.857, 6.004], [2.859, 4.514, 9.897], [9.494, 1.471, 5.481], [1.658, 0.694, 1.773], [5.402, 2.257, 1.508], [10.92, 10.343, 3.238], [0.188, 11.218, 6.367], [9.688, 3.907, 4.358], [3.791, 0.424, 0.138], [10.816, 1.747, 7.802], [7.07, 7.185, 0.286], [0.069, 10.194, 0.728], [6.306, 7.167, 8.372], [7.851, 1.279, 3.248], [4.894, 6.638, 10.322], [10.427, 0.842, 11.067], [6.578, 4.374, 0.044], [10.818, 5.879, 2.91], [6.476, 0.66, 10.867], [1.317, 8.392, 2.098], [1.206, 8.65, 6.172], [4.21, 5.431, 7.717], [0.498, 2.891, 10.462], [8.361, 6.791, 3.489], [8.156, 2.309, 0.324]], "Si": [[9.923, 7.172, 3.132], [2.043, 7.294, 1.168], [6.866, 1.349, 7.041]], "Ta": [[4.446, 7.061, 8.419], [11.119, 10.723, 10.073], [0.757, 7.174, 9.399], [7.155, 7.305, 4.816], [1.357, 1.207, 7.266], [10.149, 2.582, 0.229], [5.895, 4.051, 1.929], [6.953, 2.892, 9.978], [3.03, 9.2, 5.736], [11.306, 9.547, 5.139], [1.529, 10.307, 2.406], [9.423, 6.297, 7.683], [10.978, 3.963, 2.96], [3.371, 1.614, 1.613], [5.281, 7.662, 0.648], [9.631, 0.16, 6.911], [3.018, 3.302, 4.656], [5.05, 9.785, 3.401], [8.308, 2.57, 4.451], [11.059, 3.49, 8.754]]}}, "structure_relaxed_by_dft": {"cubic_cell_side_angstrom": 11.312, "positions_angstrom": {"Ge": [[5.093, 10.956, 10.556], [4.125, 0.154, 7.732], [9.914, 9.774, 1.748]], "Hf": [[3.897, 6.076, 3.398], [7.183, 0.687, 1.328], [3.676, 3.533, 8.29], [1.594, 4.54, 11.273], [6.932, 6.169, 10.075]], "O": [[11.288, 8.797, 9.736], [3.209, 8.004, 0.49], [5.32, 1.045, 6.883], [9.939, 4.375, 7.489], [2.693, 3.151, 1.009], [10.72, 6.908, 7.739], [7.319, 3.835, 2.948], [4.73, 10.375, 8.935], [5.067, 5.771, 1.601], [7.556, 4.636, 8.773], [7.669, 0.055, 6.598], [6.557, 8.921, 4.521], [3.356, 7.918, 4.349], [7.082, 2.519, 5.603], [9.406, 3.236, 9.887], [4.259, 10.362, 5.041], [2.677, 10.796, 6.972], [3.912, 3.264, 6.23], [5.482, 9.449, 0.027], [4.062, 8.331, 7.011], [1.593, 10.151, 4.366], [0.993, 6.686, 11.216], [2.366, 5.849, 1.801], [4.515, 4.042, 3.289], [5.603, 6.179, 4.641], [9.648, 8.065, 1.838], [10.319, 7.928, 4.433], [1.875, 1.867, 5.636], [2.371, 7.312, 8.796], [1.066, 0.097, 9.162], [11.077, 4.193, 1.04], [3.343, 10.129, 2.434], [5.855, 10.926, 2.408], [8.821, 6.722, 9.54], [9.631, 10.895, 8.805], [7.613, 1.977, 8.181], [5.087, 7.99, 2.559], [1.493, 3.152, 7.901], [3.558, 1.705, 3.432], [0.325, 5.162, 9.469], [1.23, 3.357, 3.627], [8.526, 10.548, 1.127], [2.732, 5.132, 4.661], [5.4, 2.994, 9.241], [9.922, 2.493, 2.347], [3.144, 1.483, 8.336], [8.072, 6.7, 6.37], [9.546, 9.754, 6.16], [2.922, 4.446, 9.88], [9.504, 1.422, 5.377], [1.598, 0.681, 1.748], [5.394, 2.202, 1.435], [10.765, 10.292, 3.256], [0.168, 11.139, 6.36], [9.679, 3.999, 4.428], [3.768, 0.439, 0.037], [10.776, 1.722, 7.746], [6.987, 7.265, 0.389], [0.063, 10.035, 0.753], [6.276, 7.177, 8.385], [7.849, 1.165, 3.119], [4.83, 6.63, 10.302], [10.403, 0.828, 11.213], [6.642, 4.394, 11.238], [10.834, 5.929, 2.916], [6.481, 0.704, 10.637], [1.275, 8.293, 2.181], [1.114, 8.534, 6.212], [4.255, 5.406, 7.653], [0.49, 2.849, 10.483], [8.262, 6.629, 3.454], [8.094, 2.318, 0.332]], "Si": [[9.796, 7.118, 3.135], [1.932, 7.271, 1.122], [6.869, 1.442, 6.816]], "Ta": [[4.399, 7.033, 8.393], [11.018, 10.679, 10.06], [0.618, 7.108, 9.245], [7.094, 7.171, 4.815], [1.392, 1.165, 7.238], [10.087, 2.58, 0.327], [5.879, 4.003, 1.841], [7.195, 2.982, 9.795], [2.92, 9.089, 5.722], [11.142, 9.469, 5.177], [1.466, 10.222, 2.431], [9.046, 5.997, 7.839], [10.965, 4.026, 3.035], [3.329, 1.546, 1.57], [5.159, 7.687, 0.654], [9.545, 0.206, 6.933], [3.056, 3.237, 4.603], [4.999, 9.705, 3.452], [8.433, 2.508, 4.242], [11.068, 3.426, 8.719]]}}, "run_times": ["melt and quench on the learned potential PET-MAD-S 1.6 (with VASP's single points, to correct its pressure), 6 runs (96 to 103 atoms): 6,289 to 12,061 s each on 4 vCPUs (AMD EPYC).", "r²SCAN+rVV10 relaxation in VASP, 6 runs (96 to 103 atoms): 684 to 3,056 s each on 16 vCPUs (AMD EPYC, Intel Xeon).", "r²SCAN response to a field in VASP, 4 runs (96 to 103 atoms): 1,640 to 2,334 s each on 16 vCPUs (AMD EPYC, Intel Xeon).", "r²SCAN+rVV10 force constants in VASP, 4 runs (96 to 103 atoms): 825 to 1,413 s each on 16 vCPUs (AMD EPYC, Intel Xeon).", "r²SCAN+rVV10 elastic constants in VASP, 6 runs (96 to 103 atoms): 1,591 to 3,097 s each on 16 vCPUs (AMD EPYC).", "HSE06 levels in VASP, 4 runs (96 to 103 atoms): 221 to 308 s each on 16 vCPUs (AMD EPYC, Intel Xeon).", "r²SCAN optical spectrum in VASP, 4 runs (96 to 103 atoms): 486 to 1,142 s each on 16 vCPUs (AMD EPYC, Intel Xeon).", "r²SCAN response to a field in VASP (again, by damped steps, as the Born charges had missed their sum rule), 2 runs (96 to 99 atoms): 2,353 to 2,363 s each on 16 vCPUs (AMD EPYC, Intel Xeon)."]}